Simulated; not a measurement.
{"formula": "Ba8PdPt3", "space_group": "R-3m", "property": "electric field gradients and quadrupole couplings", "method": {"name": "r²SCAN+rVV10", "program": "our DFT code", "known_error": "These runs use's own PAW data, which differ from the ground state's."}, "notes": ["The gradients are for atoms at rest. Vzz is the tensor's principal value of largest size. A coupling is the size of eQVzz/h, for the isotope's tabulated quadrupole moment Q (Stone, IAEA, INDC(NDS)-0833, 2021). A site's number counts its element's sites in the structure's order.", "Spin–orbit coupling is left out, which can move the gradients at and beside Pt. In our tests it moved some heavy elements' by next to nothing, and Bi's in Bi₂Se₃ by over half.", "We haven't compared a gradient at Pt with measurement, so the known error doesn't cover it."], "caution": "Some of these results are doubtful; see the notes after them.", "values": {"sites": {"Ba1": {"Vzz_1e21_V_per_m2": 0.81, "asymmetry": 0.0, "isotope": "137Ba", "quadrupole_coupling_size_MHz": 4.6, "highest_NQR_line_MHz": 2.3}, "Ba2": {"Vzz_1e21_V_per_m2": 0.85, "asymmetry": 0.71, "isotope": "137Ba", "quadrupole_coupling_size_MHz": 4.84, "highest_NQR_line_MHz": 2.62}, "Pd": {"Vzz_1e21_V_per_m2": -1.35, "asymmetry": 0.0, "isotope": "105Pd", "quadrupole_coupling_size_MHz": 21.6, "highest_NQR_line_MHz": 6.48}, "Pt": {"Vzz_1e21_V_per_m2": -3.36, "asymmetry": 0.25, "Vzz_axis": "at 66° to its shortest bond (to Ba)"}}}, "structure": {"cell": {"a": 9.119, "c": 22.232}, "sites": [["Ba", "6c", 0, 0, 0.2577], ["Ba", "18h", 0.1649, 0.8351, 0.5911], ["Pd", "3a", 0, 0, 0], ["Pt", "9e", 0.5, 0, 0]], "relaxed_in": "r²SCAN+rVV10", "starting_structure": "a calculated one from the Alexandria database"}, "ground_state": {"method": "r²SCAN+rVV10", "program": "our DFT code", "energy_above_hull_meV_per_atom": 1, "magnetic_order": "none"}, "notes_on_the_results": {"notes": ["By Löwdin's projections in our DFT code, Pt's d orbitals hold 9.20 electrons, and dxy + dx²−y² − (dxz + dyz)/2 − dz² is −0.01, with z along the axis of Vzz. These counts move charge from anions to cations, so they compare only between sites with like neighbours, and to about 0.03 electron. A positive imbalance makes Vzz more positive, but uneven p orbitals, which aren't counted, often outweigh it.", "The gradient at Pd and Pt is what is left of large parts that cancel. In our repeats of gradients over 0.3 × 10²¹ V/m² that passed our other checks, our DFT code's and VASP's sizes differed by over a quarter at 3 of 36 sites of Pd.", "At Ba1, Ba2 and Pd, a coarser mesh of k-points may change the gradient by up to a quarter, or by 0.04 × 10²¹ V/m² where it is small."]}, "run_times": {"this_property": ["Our DFT code, r²SCAN+rVV10 single point with electric field gradients (12 atoms, 7×7×7 k-mesh): 1.7 min on 4 vCPUs (Intel Xeon).", "Our DFT code, r²SCAN+rVV10 single point with electric field gradients on a coarser k-mesh as a check (12 atoms, 6×6×6 k-mesh): 43 s on 4 vCPUs (Intel Xeon).", "Our DFT code, r²SCAN+rVV10 single point (12 atoms, 6×6×6 k-mesh): 24 s on 16 vCPUs (AMD EPYC).", "Together these used 16 vCPU-minutes."]}}